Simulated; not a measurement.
{"fragment": "HI", "formula": "HI", "covered_by": "(Cp)*, 3 in the cell, or 1.9 a nm²", "abbreviations": {"Cp": "cyclopentadienyl, C5H5"}, "face": "Ru(0001)", "about": "Part of a network of reactions for the thermal atomic layer deposition of Ru on itself. The slab was cut from the crystal at rev-vdW-DF2's lattice (a = 2.711, c = 4.276 Å), and is 6.4 Å thick, with its lowest 50% of atoms held. In rev-vdW-DF2's tests of this slab with Cl, CO and an adatom, a finer k-mesh than the energies' moved an energy of adsorption by up to 0.01 eV (0.5%), a wider cell (where the site was the same) by 0.01 eV (0.6%), and more held layers by 0.07 eV (3.3%), where the percentages are of those energies' mean size.", "method": "Plane-wave PAW DFT in our DFT code. rev-vdW-DF2 made the structures and vibrations, from starts that learned potentials proposed, and r²SCAN+rVV10, optB88-vdW and RPBE are single points on those structures. optB88-vdW is close kin to rev-vdW-DF2, so their agreement shows little. RPBE has no dispersion, so it binds large fragments too weakly, to the slab and to each other. A star marks what is adsorbed. Energies are electronic, with no zero-point energy unless they say so. PET-MAD ran with D3 dispersion. The slab is Ru100, with its lowest 50 atoms held, in a cell of 1.59 nm² by 22.5 Å, with a dipole correction. Its k-mesh is 2×2 shifted for structures and 3×3 shifted for energies, which are extrapolated from a Gaussian smearing of 0.2 eV. Each energy had a search for lower electronic states. rev-vdW-DF2's also tested for a magnet, and the other methods have spin only where it found one. In a bond or a structure the slab's atoms are marked (s) and the layer's (l), and z is from the slab's highest atom under the layer alone. Atoms count as bonded within 1.22 times the sum of their covalent radii plus 0.1 Å, and hollows of different stacking aren't told apart. Wavenumbers are with the slab held still, so by the reduced mass the stretch of a bond to one of its atoms is too low, by up to about half where that atom is much the lighter. The layer is held still too, so the stretch of a heavy atom's bond to one of its light atoms can be several times too low. The layer's copies are spectators, and whatever the equation names is added to them. Every structure has that same count, which stay whole on the slab but are arranged anew, and its energy is taken against the layer alone, as its own search arranged it, which needn't be the lowest way. What is added can squeeze the spectators into the rest of a small cell, which can cost more than on a wide face at this coverage. Only a metal atom that is added, bare or in a complex, may bond to spectators, and not if one of its ligands is their like. Any other bond to one counts as another species, and so as another step. Whether such a layer would form, or last at a process's temperature, isn't tested here.", "the_layer_alone_in_rev-vdW-DF2": {"copies_by_their_bonds": {"C to 1 Ru (×5)": 3}}, "known_errors": ["Against 9 binding energies of H, O and small molecules on Ru, Rh and Ir, derived from measurements, the mean absolute error was 0.33 eV (29% of the mean size) in rev-vdW-DF2, 0.49 (43%) in r²SCAN+rVV10, 0.33 (29%) in optB88-vdW and 0.29 (25%) in RPBE. In rev-vdW-DF2, all of them were too strong. RPBE's error is mostly that of NH₃ and two alkanes, which it binds too weakly or not at all. In rev-vdW-DF2, 7 differences between them of over 0.2 eV (0.61 on average) were 25% off, and 100% had the right sign. So rev-vdW-DF2 missed our pass mark (0.2 eV and 25%, with differences under 50% off and 85% right in sign). Trends between faces are barely tested. No measured case had a halogen, a precursor or a large ligand, or was on Mo or a compound.", "That check is of clean faces. Among spectators only two values were checked, water's binding among O on Ru and CO's barrier to burning among O on Rh (with 0.44 of a layer, against the measured 0.5), and the mean absolute error was 0.18 eV (20% of the mean size) in rev-vdW-DF2, 0.33 (37%) in r²SCAN+rVV10, 0.18 (21%) in optB88-vdW and 0.27 (30%) in RPBE. These are too few for a pass.", "A lower arrangement may exist. A fragment that is no step's reactant has seldom had such a start.", "Of 161 random states and tops on covered faces, a search twice as long from another seed found one lower by over 0.1 eV for 29 (18%), by 1.12 eV at most, and only a higher one for 25. It found one for 1 of the 2 that had none.", "In 14 random cases with no spin in the narrower cells, VASP's r²SCAN+rVV10 gave the saddles' heights over their two ends within 0.008 eV of this program's on average (1.0% of their mean size), and 0.04 eV at worst."], "search": "The learned potential PET-MAD relaxed 69 starts, and then 32 changes to the lowest. Some were set aside, as it broke up (18 starts). Another learned potential relaxed the lowest again. DFT relaxed 4 of the proposed structures.", "reaction": "HI(g) → HI*", "its_energy_eV": {"covered": {"rev-vdW-DF2": -0.72, "r²SCAN+rVV10": -0.84, "optB88-vdW": -0.68, "RPBE": 0.08, "range": "0.92 eV, 159% of their mean size (0.16 eV without RPBE)", "signs": "differ, but only by RPBE's"}, "clean": {"rev-vdW-DF2": -0.78, "r²SCAN+rVV10": -0.9, "optB88-vdW": -0.77, "RPBE": -0.17}}, "rise_from_the_clean_face_eV": {"rev-vdW-DF2": 0.06, "r²SCAN+rVV10": 0.06, "optB88-vdW": 0.09, "RPBE": 0.25, "range": "0.19 eV, 165% of their mean size (0.03 eV without RPBE)", "signs": "agree"}, "in_rev-vdW-DF2": {"bonded": "I to 3 Ru", "bonded_on_the_clean_face": "I to 1 Ru", "bonds_to_the_slab_Å": {"I1–Ru(s)": [2.7, 2.78, 3.11]}, "own_bonds_Å": {"I1–H2": 1.77}, "bader_charge_e": -0.03, "bader_charges_e": {"I1": 0.12, "H2": -0.15}, "work_function_eV": {"the_layer_alone": 3.97, "with_it": 3.85}, "wavenumbers_cm-1": "42 57 102 291 380 1360", "to_the_nearest_spectators_Å": ["I1–H(l) 3.15", "I1–H(l) 3.61", "I1–H(l) 4.23"], "structure_Å": "I1 0.00 0.00 2.27; H2 0.07 -1.49 3.23; Ru(s) -1.46 -0.33 -0.07; Ru(s) 1.28 -0.36 -0.08; Ru(s) -0.08 2.02 -0.10; H(l) -2.32 -2.12 2.56; H(l) 3.29 1.48 2.30; H(l) -1.90 3.77 2.55"}, "notes": ["Some of the clean face's values are from a cell of another width."], "doubts": ["Some of these results are doubtful; see the notes after them."], "notes_on_the_results": {"doubts": ["In rev-vdW-DF2 2 of 3 starts of HI* on the clean face didn't stay as they were. The lowest of those became H* + I*, 2.30 eV below the given state, which may be short-lived."]}, "run_times": ["a search for a fragment's layers with the learned potential PET-MAD (180 atoms): 3,117 s on 16 vCPUs (AMD EPYC).", "anneals by molecular dynamics, and relaxations with a learned potential, and not DFT (130 atoms): 112 s on one shared H100.", "relaxations with a learned potential, and not DFT, 2 runs (130 to 132 atoms): 1 s each on one shared H100.", "rev-vdW-DF2 relaxation of a slab in our DFT code, 8 runs (130 to 132 atoms): 353 to 1,317 s each on 16 vCPUs (AMD EPYC, Intel Xeon).", "rev-vdW-DF2 single point on a slab in our DFT code, with a search for lower electronic states, 4 runs (130 to 132 atoms): 76 to 1,208 s each on 16 vCPUs (AMD EPYC).", "a search for a fragment's poses with the learned potential PET-MAD (102 atoms): 327 s on 16 vCPUs (Intel Xeon).", "a search for a fragment's poses among spectators with the learned potential PET-MAD (132 atoms): 789 s on 16 vCPUs (Intel Xeon).", "r²SCAN+rVV10 single point on a slab in our DFT code, with a search for lower electronic states, 2 runs (130 to 132 atoms): 433 to 771 s each on 16 vCPUs (AMD EPYC, Intel Xeon).", "optB88-vdW single point on a slab in our DFT code, with a search for lower electronic states, 2 runs (130 to 132 atoms): 132 to 274 s each on 16 vCPUs (AMD EPYC, Intel Xeon).", "RPBE single point on a slab in our DFT code, with a search for lower electronic states, 2 runs (130 to 132 atoms): 80 to 126 s each on 16 vCPUs (AMD EPYC).", "rev-vdW-DF2 force constants of an adsorbate by finite differences in our DFT code (132 atoms): 520 s on 16 vCPUs (Intel Xeon)."]}